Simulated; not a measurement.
{"series": "dissociative adsorption, as the site changes (reaction: Si₂H₆(g) → Si₂H₅* + H*; crystal: Si; face: (001)-2×1; cover of the other sites: none; site's atoms: Ge and Ge)", "what_changes": "the site", "about": "These values are gathered from the members' own records, and the series may have further members that aren't given here. A pair of members is compared in the methods that have both. The methods disagree on it if two put it in opposite orders, each by more than any stated margin, and it's otherwise too close to tell if one is within that margin. Signs are counted likewise. A percentage is null where the mean size is within the margin. Agreement between methods doesn't show that they're right.", "quantities": [{"quantity": "the barrier from the lowest earlier minimum on the surface to the saddle, in eV", "methods_and_checks": ["Plane-wave PAW DFT on slabs in the DFT code, with no zero-point terms. A learned potential proposed the structures, r²SCAN+rVV10 converged them, and any other method is a single point on those. This sort of step missed our check against measurements. Against 3 measured activation energies of hydrides' and HCl's sticking on Si(001) and Ge(001), with zero-point terms added and the lowest of our mechanisms for each, r²SCAN+rVV10 was off by 0.33 eV on average (98% of their mean size), and too low in each. On the same structures the error was 0.26 eV (77%) in HSE06-D3(BJ), 0.21 eV (62%) in rev-vdW-DF2, 0.19 eV (57%) in RPBE. An apparent activation energy of sticking is only a rough measure of the saddle's energy from the gas. RPBE has no dispersion term, so can put a state that dispersion binds, as it does a large adsorbed molecule, far too high. The methods' agreement is therefore also counted without it."], "members": [{"member": "at neighbouring atoms of two dimers in one row (bare Ge and bare Ge)", "note": "Its own record lists a doubt.", "r²SCAN+rVV10": 0.54, "HSE06-D3(BJ)": 0.64, "rev-vdW-DF2": 0.55, "RPBE": 0.59}, {"member": "at the two atoms of one dimer (bare Ge and bare Ge)", "r²SCAN+rVV10": 0.51, "HSE06-D3(BJ)": 0.62, "rev-vdW-DF2": 0.63, "RPBE": 0.5}], "agreement": {"margin": 0.03, "all methods but RPBE": {"on_each_member's_sign": {"agree": 2, "disagree": 0}, "on_each_pair's_order": {"agree": 0, "disagree": 0, "too_close_to_tell": 1}}, "all methods": {"on_each_member's_sign": {"agree": 2, "disagree": 0}, "on_each_pair's_order": {"agree": 0, "disagree": 1}}, "HSE06-D3(BJ) against r²SCAN+rVV10": {"on_each_member's_sign": {"agree": 2, "disagree": 0}, "on_each_pair's_order": {"agree": 0, "disagree": 0, "too_close_to_tell": 1}, "mean_difference": 0.105, "mean_absolute_difference_as_percent_of_the_mean_size": 20.0, "mean_absolute_difference_in_changes_between_members_as_percent_of_their_mean_size": 33.3}, "rev-vdW-DF2 against r²SCAN+rVV10": {"on_each_member's_sign": {"agree": 2, "disagree": 0}, "on_each_pair's_order": {"agree": 0, "disagree": 0, "too_close_to_tell": 1}, "mean_difference": 0.065, "mean_absolute_difference_as_percent_of_the_mean_size": 12.4, "mean_absolute_difference_in_changes_between_members_as_percent_of_their_mean_size": 366.7}, "RPBE against r²SCAN+rVV10": {"on_each_member's_sign": {"agree": 2, "disagree": 0}, "on_each_pair's_order": {"agree": 0, "disagree": 0, "too_close_to_tell": 1}, "mean_difference": 0.02, "mean_absolute_difference_as_percent_of_the_mean_size": 5.7, "mean_absolute_difference_in_changes_between_members_as_percent_of_their_mean_size": 200.0}}}, {"quantity": "the largest rise on the whole way from the reactants to the products, any desorption included, in eV", "methods_and_checks": ["Plane-wave PAW DFT on slabs in the DFT code, with no zero-point terms. A learned potential proposed the structures, r²SCAN+rVV10 converged them, and any other method is a single point on those. This sort of step missed our check against measurements. Against 3 measured activation energies of hydrides' and HCl's sticking on Si(001) and Ge(001), with zero-point terms added and the lowest of our mechanisms for each, r²SCAN+rVV10 was off by 0.33 eV on average (98% of their mean size), and too low in each. On the same structures the error was 0.26 eV (77%) in HSE06-D3(BJ), 0.21 eV (62%) in rev-vdW-DF2, 0.19 eV (57%) in RPBE. An apparent activation energy of sticking is only a rough measure of the saddle's energy from the gas. RPBE has no dispersion term, so can put a state that dispersion binds, as it does a large adsorbed molecule, far too high. The methods' agreement is therefore also counted without it."], "members": [{"member": "at neighbouring atoms of two dimers in one row (bare Ge and bare Ge)", "note": "Its own record lists a doubt.", "r²SCAN+rVV10": 0.54, "HSE06-D3(BJ)": 0.64, "rev-vdW-DF2": 0.55, "RPBE": 0.75}, {"member": "at the two atoms of one dimer (bare Ge and bare Ge)", "r²SCAN+rVV10": 0.51, "HSE06-D3(BJ)": 0.62, "rev-vdW-DF2": 0.63, "RPBE": 0.65}], "agreement": {"margin": 0.03, "all methods but RPBE": {"on_each_member's_sign": {"agree": 2, "disagree": 0}, "on_each_pair's_order": {"agree": 0, "disagree": 0, "too_close_to_tell": 1}}, "all methods": {"on_each_member's_sign": {"agree": 2, "disagree": 0}, "on_each_pair's_order": {"agree": 0, "disagree": 1}}, "HSE06-D3(BJ) against r²SCAN+rVV10": {"on_each_member's_sign": {"agree": 2, "disagree": 0}, "on_each_pair's_order": {"agree": 0, "disagree": 0, "too_close_to_tell": 1}, "mean_difference": 0.105, "mean_absolute_difference_as_percent_of_the_mean_size": 20.0, "mean_absolute_difference_in_changes_between_members_as_percent_of_their_mean_size": 33.3}, "rev-vdW-DF2 against r²SCAN+rVV10": {"on_each_member's_sign": {"agree": 2, "disagree": 0}, "on_each_pair's_order": {"agree": 0, "disagree": 0, "too_close_to_tell": 1}, "mean_difference": 0.065, "mean_absolute_difference_as_percent_of_the_mean_size": 12.4, "mean_absolute_difference_in_changes_between_members_as_percent_of_their_mean_size": 366.7}, "RPBE against r²SCAN+rVV10": {"on_each_member's_sign": {"agree": 2, "disagree": 0}, "on_each_pair's_order": {"agree": 0, "disagree": 0, "too_close_to_tell": 1}, "mean_difference": 0.175, "mean_absolute_difference_as_percent_of_the_mean_size": 33.3, "mean_absolute_difference_in_changes_between_members_as_percent_of_their_mean_size": 233.3}}}, {"quantity": "the saddle's energy from the gas, in eV", "methods_and_checks": ["Plane-wave PAW DFT on slabs in the DFT code, with no zero-point terms. A learned potential proposed the structures, r²SCAN+rVV10 converged them, and any other method is a single point on those. This sort of step missed our check against measurements. Against 3 measured activation energies of hydrides' and HCl's sticking on Si(001) and Ge(001), with zero-point terms added and the lowest of our mechanisms for each, r²SCAN+rVV10 was off by 0.33 eV on average (98% of their mean size), and too low in each. On the same structures the error was 0.26 eV (77%) in HSE06-D3(BJ), 0.21 eV (62%) in rev-vdW-DF2, 0.19 eV (57%) in RPBE. An apparent activation energy of sticking is only a rough measure of the saddle's energy from the gas. RPBE has no dispersion term, so can put a state that dispersion binds, as it does a large adsorbed molecule, far too high. The methods' agreement is therefore also counted without it."], "members": [{"member": "at neighbouring atoms of two dimers in one row (bare Ge and bare Ge)", "note": "Its own record lists a doubt.", "r²SCAN+rVV10": -0.08, "HSE06-D3(BJ)": -0.17, "rev-vdW-DF2": -0.02, "RPBE": 0.75}, {"member": "at the two atoms of one dimer (bare Ge and bare Ge)", "r²SCAN+rVV10": -0.1, "HSE06-D3(BJ)": -0.19, "rev-vdW-DF2": 0.05, "RPBE": 0.65}], "agreement": {"margin": 0.03, "all methods but RPBE": {"on_each_member's_sign": {"agree": 0, "disagree": 1, "too_close_to_tell": 1}, "on_each_pair's_order": {"agree": 0, "disagree": 0, "too_close_to_tell": 1}}, "all methods": {"on_each_member's_sign": {"agree": 0, "disagree": 2}, "on_each_pair's_order": {"agree": 0, "disagree": 1}}, "HSE06-D3(BJ) against r²SCAN+rVV10": {"on_each_member's_sign": {"agree": 2, "disagree": 0}, "on_each_pair's_order": {"agree": 0, "disagree": 0, "too_close_to_tell": 1}, "mean_difference": -0.09, "mean_absolute_difference_as_percent_of_the_mean_size": 100.0, "mean_absolute_difference_in_changes_between_members_as_percent_of_their_mean_size": null}, "rev-vdW-DF2 against r²SCAN+rVV10": {"on_each_member's_sign": {"agree": 0, "disagree": 1, "too_close_to_tell": 1}, "on_each_pair's_order": {"agree": 0, "disagree": 0, "too_close_to_tell": 1}, "mean_difference": 0.105, "mean_absolute_difference_as_percent_of_the_mean_size": 116.7, "mean_absolute_difference_in_changes_between_members_as_percent_of_their_mean_size": null}, "RPBE against r²SCAN+rVV10": {"on_each_member's_sign": {"agree": 0, "disagree": 2}, "on_each_pair's_order": {"agree": 0, "disagree": 0, "too_close_to_tell": 1}, "mean_difference": 0.79, "mean_absolute_difference_as_percent_of_the_mean_size": 877.8, "mean_absolute_difference_in_changes_between_members_as_percent_of_their_mean_size": null}}}, {"quantity": "the adsorption energy, in eV", "methods_and_checks": ["Plane-wave PAW DFT on slabs in the DFT code, with no zero-point terms. A learned potential proposed the structures, r²SCAN+rVV10 converged them, and any other method is a single point on those. This sort of step missed our check against measurements. Against 3 measured activation energies of hydrides' and HCl's sticking on Si(001) and Ge(001), with zero-point terms added and the lowest of our mechanisms for each, r²SCAN+rVV10 was off by 0.33 eV on average (98% of their mean size), and too low in each. On the same structures the error was 0.26 eV (77%) in HSE06-D3(BJ), 0.21 eV (62%) in rev-vdW-DF2, 0.19 eV (57%) in RPBE. An apparent activation energy of sticking is only a rough measure of the saddle's energy from the gas. RPBE has no dispersion term, so can put a state that dispersion binds, as it does a large adsorbed molecule, far too high. The methods' agreement is therefore also counted without it."], "members": [{"member": "at neighbouring atoms of two dimers in one row (bare Ge and bare Ge)", "note": "Its own record lists a doubt.", "r²SCAN+rVV10": -0.62, "HSE06-D3(BJ)": -0.81, "rev-vdW-DF2": -0.58, "RPBE": 0.16}, {"member": "at the two atoms of one dimer (bare Ge and bare Ge)", "r²SCAN+rVV10": -0.61, "HSE06-D3(BJ)": -0.8, "rev-vdW-DF2": -0.58, "RPBE": 0.15}], "agreement": {"margin": 0.03, "all methods but RPBE": {"on_each_member's_sign": {"agree": 2, "disagree": 0}, "on_each_pair's_order": {"agree": 0, "disagree": 0, "too_close_to_tell": 1}}, "all methods": {"on_each_member's_sign": {"agree": 0, "disagree": 2}, "on_each_pair's_order": {"agree": 0, "disagree": 0, "too_close_to_tell": 1}}, "HSE06-D3(BJ) against r²SCAN+rVV10": {"on_each_member's_sign": {"agree": 2, "disagree": 0}, "on_each_pair's_order": {"agree": 0, "disagree": 0, "too_close_to_tell": 1}, "mean_difference": -0.19, "mean_absolute_difference_as_percent_of_the_mean_size": 30.9, "mean_absolute_difference_in_changes_between_members_as_percent_of_their_mean_size": null}, "rev-vdW-DF2 against r²SCAN+rVV10": {"on_each_member's_sign": {"agree": 2, "disagree": 0}, "on_each_pair's_order": {"agree": 0, "disagree": 0, "too_close_to_tell": 1}, "mean_difference": 0.035, "mean_absolute_difference_as_percent_of_the_mean_size": 5.7, "mean_absolute_difference_in_changes_between_members_as_percent_of_their_mean_size": null}, "RPBE against r²SCAN+rVV10": {"on_each_member's_sign": {"agree": 0, "disagree": 2}, "on_each_pair's_order": {"agree": 0, "disagree": 0, "too_close_to_tell": 1}, "mean_difference": 0.77, "mean_absolute_difference_as_percent_of_the_mean_size": 125.2, "mean_absolute_difference_in_changes_between_members_as_percent_of_their_mean_size": null}}}, {"quantity": "the reaction energy, in eV", "methods_and_checks": ["Plane-wave PAW DFT on slabs in the DFT code, with no zero-point terms. A learned potential proposed the structures, r²SCAN+rVV10 converged them, and any other method is a single point on those. This sort of step missed our check against measurements. Against 3 measured activation energies of hydrides' and HCl's sticking on Si(001) and Ge(001), with zero-point terms added and the lowest of our mechanisms for each, r²SCAN+rVV10 was off by 0.33 eV on average (98% of their mean size), and too low in each. On the same structures the error was 0.26 eV (77%) in HSE06-D3(BJ), 0.21 eV (62%) in rev-vdW-DF2, 0.19 eV (57%) in RPBE. An apparent activation energy of sticking is only a rough measure of the saddle's energy from the gas. RPBE has no dispersion term, so can put a state that dispersion binds, as it does a large adsorbed molecule, far too high. The methods' agreement is therefore also counted without it."], "members": [{"member": "at neighbouring atoms of two dimers in one row (bare Ge and bare Ge)", "note": "Its own record lists a doubt.", "r²SCAN+rVV10": -1.79, "HSE06-D3(BJ)": -1.9, "rev-vdW-DF2": -1.29, "RPBE": -0.58}, {"member": "at the two atoms of one dimer (bare Ge and bare Ge)", "r²SCAN+rVV10": -1.92, "HSE06-D3(BJ)": -2.08, "rev-vdW-DF2": -1.6, "RPBE": -0.89}], "agreement": {"margin": 0.03, "all methods but RPBE": {"on_each_member's_sign": {"agree": 2, "disagree": 0}, "on_each_pair's_order": {"agree": 1, "disagree": 0}}, "all methods": {"on_each_member's_sign": {"agree": 2, "disagree": 0}, "on_each_pair's_order": {"agree": 1, "disagree": 0}}, "HSE06-D3(BJ) against r²SCAN+rVV10": {"on_each_member's_sign": {"agree": 2, "disagree": 0}, "on_each_pair's_order": {"agree": 1, "disagree": 0}, "mean_difference": -0.135, "mean_absolute_difference_as_percent_of_the_mean_size": 7.3, "mean_absolute_difference_in_changes_between_members_as_percent_of_their_mean_size": 38.5}, "rev-vdW-DF2 against r²SCAN+rVV10": {"on_each_member's_sign": {"agree": 2, "disagree": 0}, "on_each_pair's_order": {"agree": 1, "disagree": 0}, "mean_difference": 0.41, "mean_absolute_difference_as_percent_of_the_mean_size": 22.1, "mean_absolute_difference_in_changes_between_members_as_percent_of_their_mean_size": 138.5}, "RPBE against r²SCAN+rVV10": {"on_each_member's_sign": {"agree": 2, "disagree": 0}, "on_each_pair's_order": {"agree": 1, "disagree": 0}, "mean_difference": 1.12, "mean_absolute_difference_as_percent_of_the_mean_size": 60.4, "mean_absolute_difference_in_changes_between_members_as_percent_of_their_mean_size": 138.5}}}]}